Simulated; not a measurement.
{"formula": "Cr2GaC", "space_group": "P6_3/mmc", "property": "relaxed structure and ground state", "method": {"name": "HSEsol", "program": "dft", "in_general": "The crystal is relaxed with density functional theory in a plane-wave PAW code, using HSEsol, a hybrid of PBEsol with a quarter of exact exchange at short range, with spin. DFT starts from a learned potential's guess (PET-MAD or PET-OMat) where that lies near the starting structure, and from the starting structure too where the guess goes far. A few collinear magnetic orders are tried wherever a moment survives, and the relaxation keeps the starting symmetry unless such an order lowers it. All this is at 0 K, for perfectly ordered crystals, without zero-point energy, spin–orbit coupling, a Hubbard U or long-range dispersion forces. Here r²SCAN relaxes each crystal first and searches its magnetic orders. HSEsol then relaxes it again on a coarser k-mesh, and its energy is corrected to the usual mesh by the change that r²SCAN shows between the two. In HSE06, where we tested it, that leaves an error of about 2 meV per atom in an insulator, and up to 20 in a metal. Where both functionals give a crystal no moments and a gap of over 0.15 eV, and r²SCAN shows that the coarser mesh displaces its structure, that is corrected in the same way.", "caveats": ["In a magnetic alloy or element, HSEsol has several states of the d orbitals, and one of lower symmetry may lie below this one. In our tests in HSE06 one did in four of eight such metals, by 0.04 to 0.21 eV per atom.", "HSEsol keeps HSE06's screening length, which HSE06's authors chose partly by its agreement with 13 solids' measured band gaps."]}, "notes": ["In a magnetic alloy or element, HSEsol has several states of the d orbitals, and one of lower symmetry may lie below this one. In our tests in HSE06 one did in four of eight such metals, by 0.04 to 0.21 eV per atom.", "HSEsol began from r²SCAN's result, and ran on a coarser k-mesh. Its energy is corrected to the usual mesh by the change that r²SCAN shows between the two, which in a metal leaves it uncertain by 5 to 20 meV per atom."], "structure": {"cell": {"a": 2.945, "c": 12.547}, "sites": [["Cr", "4f", "1/3", "2/3", 0.5838], ["Ga", "2c", "1/3", "2/3", 0.25], ["C", "2a", 0, 0, 0]], "relaxed_in": "HSEsol", "starting_structure": "a calculated one from the Materials Project", "before_relaxation": {"space_group": "P6_3/mmc", "cell": {"a": 2.843, "c": 12.421}, "sites": [["Cr", "4f", "1/3", "2/3", 0.5855], ["Ga", "2c", "1/3", "2/3", 0.25], ["C", "2a", 0, 0, 0]]}}, "values": {"volume_Å3_per_atom": 11.78, "density_g_per_cm3": 6.54, "formation_energy_eV_per_atom": -0.023, "band_gap_eV": 0.0, "magnetic_order": "antiferromagnetic", "net_spin_moment_μB_per_formula_unit": 0.0, "largest_atomic_spin_moment_μB": 2.15}, "notes_on_the_results": {"notes": ["Relaxed Cr₂GaC: space group P6_3/mmc, 8 atoms in the primitive cell, 11.78 Å³ per atom, 6.54 g/cm³", "Neighbours: Cr has 3 C at 2.00 Å, 3 Ga at 2.69 Å and 9 Cr (3 at 2.70 and 6 at 2.95 Å). Ga has 6 Cr at 2.69 Å and 6 Ga at 2.95 Å [anticuboctahedron]. C has 6 Cr at 2.00 Å [CCr₆ octahedron, angles 85 to 95°].", "Formation energy: −0.023 eV per atom, from antiferromagnetic bcc Cr (space group Im-3m), α-Ga (space group Cmce) and graphite (space group P6_3/mmc).", "Magnetism: antiferromagnetic, with no net moment. Spins are opposed in all of the Cr–Cr pairs at 2.70 Å and in none at 2.95 Å. The spins form (001) layers 2.1 to 4.2 Å apart, two up and two down. The moments within atomic spheres, whose radii are about 0.4 of each atom's shortest bond and so grow with it, are Cr ±2.15, Ga ±0.15 μB. This order is the lowest that a search in r²SCAN found from 15 collinear starts. In r²SCAN itself, the best order with opposed spins lies 102 meV per Cr below parallel spins.", "r²SCAN had relaxed the crystal to 11.86 Å³ per atom.", "Band gap (HSEsol): none, so it is a metal."]}, "run_times": {"this_calculation": ["r²SCAN single point, 24 runs: from 4 s (8 atoms, 432 k-points, spin-polarised, light settings) to 68 s (8 atoms, 1,156 k-points, spin-polarised) on 4 vCPUs, summing to 7.0 min.", "r²SCAN relaxation, 6 runs (spin-polarised): from 26 s (8 atoms, 507 k-points, 6 steps) to 66 s (16 atoms, 216 k-points, 7 steps) on 4 vCPUs, summing to 3.9 min.", "r²SCAN relaxation, 2 runs (spin-polarised): 10 s (8 atoms, 507 k-points, 5 steps) and 21 s (16 atoms, 180 k-points, 9 steps) on 16 vCPUs (AMD EPYC).", "r²SCAN relaxation, with its SCF unconverged (8 atoms, 507 k-points, spin-polarised): 2.5 min on 4 vCPUs (Intel Xeon 6975P-C).", "r²SCAN relaxation (8 atoms, 507 k-points, spin-polarised, 6 steps): 2.2 min on 16 vCPUs (AMD EPYC).", "HSEsol single point, 6 runs (8 atoms, 162 k-points, spin-polarised): 66 s to 6.9 min each on 16 vCPUs (AMD EPYC), summing to 14 min.", "HSEsol single point, with its SCF unconverged, 3 runs (8 atoms, 162 k-points, spin-polarised): 26 to 41 s each on 16 vCPUs, summing to 1.8 min.", "HSEsol relaxation, 2 runs (8 atoms, 162 k-points, spin-polarised): 5.5 min (8 steps) and 8.9 min (4 steps) on 16 vCPUs (AMD EPYC).", "Together these used 9.6 vCPU-hours."]}}